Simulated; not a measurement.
{"formula": "Sc10C3Sb4", "space_group": "I4/mmm", "property": "Mössbauer parameters", "of": {"nucleus": "121Sb"}, "method": {"name": "r²SCAN", "program": "dft", "known_error": "In our tests its isomer shifts missed 16 measured ones by 0.5 mm/s on average, and its quadrupole couplings missed 83 measured ones of various elements, three of them Sb's, by 10% in the median."}, "notes": ["The parameters are for atoms at rest. Velocities are for the γ ray of 37.13 keV. The coupling is eQVzz, for the ground level's tabulated quadrupole moment Q of −543 mb (Stone, IAEA, INDC(NDS)-0833, 2021). A site's number counts its element's sites in the structure's order.", "The isomer shift is against InSb, from the density at the nucleus by a straight line that is fitted to the measured shifts of 16 sites. In our tests that line put InSb itself at +0.47 mm/s, and not at zero. How well it ranks similar crystals hasn't been tested.", "Spin–orbit coupling is left out, which can move the gradients at and beside Sb. In our tests it moved some heavy elements' by next to nothing, and Bi's in Bi₂Se₃ by over half."], "caution": "Some of these results are doubtful; see the notes after them.", "values": {"sites": {"Sb1": {"isomer_shift_mm_per_s": 1.77, "quadrupole_coupling_mm_per_s": 2.55, "Vzz_1e21_V_per_m2": -5.83, "asymmetry": 0, "Vzz_axis": "along c (towards a neighbouring Sc)"}, "Sb2": {"isomer_shift_mm_per_s": 2.23, "quadrupole_coupling_mm_per_s": 0.13}}, "mean_isomer_shift_mm_per_s": 2.0}, "structure": {"cell": {"a": 4.488, "c": 32.809}, "sites": [["Sc", "4c", 0, 0.5, 0], ["Sc", "4e", 0, 0, 0.0689], ["Sc", "4e", 0, 0, 0.2068], ["Sc", "8g", 0, 0.5, 0.1371], ["C", "2a", 0, 0, 0], ["C", "4e", 0, 0, 0.1384], ["Sb", "4e", 0, 0, 0.298], ["Sb", "4e", 0, 0, 0.4314]], "relaxed_in": "r²SCAN", "starting_structure": "a calculated one from the Alexandria database"}, "ground_state": {"method": "r²SCAN", "program": "dft", "energy_above_hull_meV_per_atom": 0, "magnetic_order": "none"}, "notes_on_the_results": {"notes": ["At Sb2, a coarser mesh of k-points changes the quadrupole coupling by 0.04 mm/s.", "So its gradient, in 10²¹ V/m², isn't given as a value: Vzz = −0.29 along c and η = 0.", "By Löwdin's projections, Sb1's valence shell holds 1.59 s and 4.13 p electrons, of which the p orbital along the axis of Vzz holds 1.40 electrons, and the two across it 1.36 each on average; Sb2's valence shell holds 1.54 s and 4.03 p electrons, of which the p orbital along the axis of Vzz holds 1.34 electrons, and the two across it 1.34 each on average. These counts move charge from anions to cations, so they compare only between sites with like neighbours, and to about 0.03 electron. In our tests an imbalance of under 0.2 electron followed the gradient poorly. In a few test crystals an s electron was worth about −19 mm/s of shift, and a p electron +1."]}, "run_times": {"this_property": ["r²SCAN single point with electric field gradients (17 atoms, 675 k-points): 14 s on 16 vCPUs (AMD EPYC).", "r²SCAN single point with electric field gradients (17 atoms, 256 k-points): 37 s on 4 vCPUs (AMD EPYC).", "r²SCAN single point (17 atoms, 256 k-points): 50 s on 4 vCPUs (AMD EPYC).", "Together these used 9.5 vCPU-minutes."]}}